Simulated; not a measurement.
{"formula": "Mg5NiPd6", "space_group": "Immm", "property": "plasma frequency and Fermi velocity", "method": {"name": "r²SCAN", "program": "The DFT code and BoltzTraP2 26.3.1", "known_error": "In our tests on 28 metals, its plasma frequencies missed the measured ones by 13% in the median and were mostly too high, most of all in the magnets Fe and FeSn, at 1.7 and 2.6 times the measured."}, "notes": ["BoltzTraP2 interpolated the bands from 4098 irreducible k-points. The sums over the Fermi surface are at 300 K, without spin–orbit coupling. The plasma frequency is Drude's, unscreened. All electrons are taken to have one mean free path λ, which isn't calculated. Correlations that make electrons heavier are left out.", "These are the figures of the magnetic order that is given, and can change much with that order.", "The remaining notes are on the crystal's structure and ground state.", "r²SCAN can give a metal moments that are too large, or that the real one lacks, and can choose the wrong order."], "caution": "The crystal's structure or ground state is in some doubt; see the notes after the results.", "values": {"plasma_frequency_eV": 4.91, "rms_fermi_velocity_1e5_m_per_s": 5.89, "resistivity_times_mean_free_path_1e-16_ohm_m2": 13.7, "lowest_plasma_frequency_eV": 3.83, "highest_plasma_frequency_eV": 5.43, "resistivity_times_mean_free_path_along_best_axis_1e-16_ohm_m2": 11.4, "resistivity_times_mean_free_path_along_worst_axis_1e-16_ohm_m2": 22.6, "spin_polarisation_of_current_percent": 42}, "structure": {"cell": {"a": 4.452, "b": 6.086, "c": 13.361}, "sites": [["Mg", "2a", 0, 0, 0], ["Mg", "4i", 0, 0, 0.3338], ["Mg", "4j", 0.5, 0, 0.1658], ["Ni", "2d", 0.5, 0, 0.5], ["Pd", "4h", 0, 0.2401, 0.5], ["Pd", "8l", 0, 0.2542, 0.164]], "relaxed_in": "r²SCAN", "starting_structure": "a calculated one from the Alexandria database"}, "ground_state": {"method": "r²SCAN", "program": "dft", "energy_above_hull_meV_per_atom": 39, "magnetic_order": "ferromagnetic", "kind_of_order_is_decided_in_this_method": false}, "notes_on_the_results": {"notes": ["The plasma frequency is 5.43 eV along a, 5.29 along c and 3.83 along b, with a root mean square of 4.91.", "The resistivity times λ is 11.4 × 10⁻¹⁶ Ω m² along c, 11.6 along a and 22.6 along b, with a harmonic mean of 13.7.", "The mean plasma frequency is 4.13 eV for the majority spin and 2.64 eV for the minority spin, which add in squares. In these sums the two spins have 0.16 and 0.24 states per eV and atom, with root-mean-square velocities of 7.73 and 4.14 × 10⁵ m/s. With one relaxation time, the current's spin polarisation is 42%, in favour of the majority spin.", "The remaining notes are on the crystal's structure and ground state.", "Started from a learned potential's guess instead, DFT relaxes the crystal into another form, with space group Immm and 15.11 Å³ per atom, which is 3 meV per atom lower.", "The magnetic order is undecided, since the lowest states are too close to rank with confidence."]}, "run_times": {"this_property": ["r²SCAN single point with band energies, 19 runs (12 atoms, 576 k-points, spin-polarised): from 25 s (bands at 77 k-points) to 89 s (bands at 320 k-points) on 16 vCPUs, summing to 12 min.", "BoltzTraP2, band interpolation and Boltzmann transport, 4 runs (12 atoms, 14 bands): from 12 s (77 irreducible k-points) to 26 s (1,331 irreducible k-points) on 4 vCPUs (AMD EPYC), summing to 74 s.", "BoltzTraP2, band interpolation and Boltzmann transport (12 atoms, 14 bands, 4,098 irreducible k-points): 77 s on 32 vCPUs (AMD EPYC).", "Together these used 3.9 vCPU-hours."]}}